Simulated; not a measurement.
{"formula": "C5H4ClNO2", "space_group": "P2_1/c", "property": "orbital make-up of the electronic states", "method": {"name": "r²SCAN+rVV10, with Löwdin's projections of the states", "program": "our DFT code", "known_error": "In our tests on 61 crystals, our DFT code and VASP agreed within 0.05 eV on a centre and 1 point on a share nine times in ten, but another choice of orbitals often changes a share by 10 to 60% of itself, and typically moves a centre by 0.1 eV, or by 0.3 for an early metal's d and 0.7 for a metal's p."}, "notes": ["Our DFT code projects the states on free atoms' orbitals, made orthogonal by Löwdin's method, and our own script averages over energy, so counts and shares are approximate.", "A shell's centre is the mean energy of the middle 80% of its filled states, over all its element's atoms, and its marks are the means around their 10% and 90% points. Its count includes its share of the bonds, so a formally empty shell has one too.", "Energies are from the valence-band top, and states are counted down to −12 eV. A shell may have gaps between its marks, so its centre is a mean and needn't be a level. Weight in a distant band can pull a mark far out, and the centre too.", "The shares of the highest filled and the lowest empty state are means over any states that are degenerate with them. Those within 0.3 eV can differ, since a flatter band nearby can outweigh that state.", "The rest of the states lies in shells that aren't named, such as most elements' outer s, or in no orbital, as between the atoms.", "The remaining notes are on the crystal's structure and ground state.", "In a crystal of molecules, the gap in r²SCAN+rVV10 was typically 35 to 45% narrower than by G₀W₀ in our tests."], "caution": "Some of these results are doubtful; see the notes after them.", "values": {"filled_shells": {"C 2p": {"electrons_per_atom": 2.4, "centre_eV": -5.8, "lower_mark_eV": -9.6, "upper_mark_eV": -1.6}, "H 1s": {"electrons_per_atom": 0.5, "centre_eV": -7.2, "lower_mark_eV": -10.3, "upper_mark_eV": -4.4}, "O 2p": {"electrons_per_atom": 4.7, "centre_eV": -4.52, "lower_mark_eV": -8.8, "upper_mark_eV": -1.5}, "N 2p": {"electrons_per_atom": 3.4, "centre_eV": -6.91, "lower_mark_eV": -11.5, "upper_mark_eV": -2.4}, "Cl 3p": {"electrons_per_atom": 5.0, "centre_eV": -4.31, "lower_mark_eV": -7.6, "upper_mark_eV": -2.8}}, "shares_within_0.3_eV_of_the_valence_band_top_percent": {"C 2p": 51, "O 2p": 33, "N 2p": 7, "Cl 3p": 6, "the rest": 2}, "shares_within_0.3_eV_of_the_conduction_band_bottom_percent": {"C 2p": 73, "N 2p": 16, "Cl 3p": 3, "O 2p": 2, "the rest": 6}, "shares_of_the_highest_filled_state_percent": {"C 2p": 51, "O 2p": 33, "N 2p": 8, "Cl 3p": 6, "the rest": 2}, "shares_of_the_lowest_empty_state_percent": {"C 2p": 73, "N 2p": 15, "Cl 3p": 4, "O 2p": 1, "the rest": 7}}, "structure": {"cell": {"a": 4.191, "b": 10.288, "c": 13.6, "beta": 107.64}, "sites": [["C", "4e", -0.0082, 0.0471, 0.2482], ["C", "4e", 0.0223, 0.525, 0.1503], ["C", "4e", 0.1875, 0.1446, 0.2291], ["C", "4e", 0.3579, 0.2037, 0.4053], ["C", "4e", 0.3757, 0.2278, 0.3077], ["H", "4e", 0.1505, 0.0163, 0.8127], ["H", "4e", 0.1723, 0.0896, 0.5007], ["H", "4e", 0.2033, 0.16, 0.1519], ["H", "4e", 0.4528, 0.1352, 0.7227], ["O", "4e", 0.1978, 0.0619, 0.6243], ["O", "4e", 0.43, 0.676, 0.7089], ["N", "4e", 0.1704, 0.1055, 0.4244], ["Cl", "4e", 0.4279, 0.704, 0.491]], "relaxed_in": "r²SCAN+rVV10", "starting_structure": "a measured one from the Crystallography Open Database"}, "ground_state": {"method": "r²SCAN+rVV10", "program": "our DFT code", "energy_above_hull_meV_per_atom": 276, "magnetic_order": "none"}, "notes_on_the_results": {"notes": ["What a shell has below the lowest energy that is counted, as in the 2s bands of N, O and F, is left out, so its count can be short. That limit may run through a band here, so the marks and centres of H 1s and N 2p may depend on it.", "The remaining notes are on the crystal's structure and ground state.", "Its volume ends 6% smaller than in the measured structure from which it began. The calculation leaves out thermal and zero-point expansion."]}, "run_times": {"this_property": ["Our DFT code, r²SCAN+rVV10 single point with density of states (52 atoms, 54 k-points, 390-point k-mesh for the density of states): 1.8 min on 16 vCPUs (Intel Xeon)."]}}